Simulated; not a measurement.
{"material": "amorphous SiO₂/largely crystalline HfO₂ with an oxide layer of U, at 3.6×10¹⁴ cations/cm²", "family": "thinner and thicker dipole layers between amorphous silica and largely crystalline hafnia", "design": {"dopant": "U", "codopant": null, "share": 50, "cations": 4}, "added_cations_1e14_per_cm2": {"U": 3.63}, "method": "Learned potentials made this structure. NEP89 quenched the two films, and PET-MAD relaxed them, and then, with every mass set to 25 u, melted the middle of the stack at 5000 K, held it at 3200 K for 4.5 ps, cooled it to 1400 K in 9 ps and then to 100 K, and relaxed it. r²SCAN at 500 eV (PAW, Γ point, dipole correction) then relaxed it for up to 12 steps, towards 0.12 eV/Å. Atoms tagged 0 stayed where the potentials put them, and those tagged 2 moved as one body. The undoped stacks' and crystalline oxides' values were calculated beforehand in the DFT code, with the same PAW files. A threshold shift is the vacuum step of a blank, which is the same stack with a layer of HfO₂, less this stack's. The blank's layer has as many cations as this one. What HSE06 adds to the blank is taken from a blank with eight. No cell was tested for whether bonds still join the silica to the hafnia.", "check_against_measurements": "At this dose the method failed its check. With La, Al and Y, mean shifts from the blank were 0.165 V off, where predicting no shift gives 0.166, though the three came out in the measured order. From the stack with no layer, which wasn't the check's zero, they were 0.05 V off. The measured values were interpolated or scaled from other doses, and the other elements and quantities are unchecked at this one. No measured shift was compared for U.", "limits": "There is no silicon channel, gate metal or fixed charge, and the layer was put at the interface by hand. The potentials have no explicit long-range electrostatics. PET-MAD's energies favour large dipoles more than r²SCAN's do, so it probably exaggerates differences between layers. The slab's free faces can set its gap. The melt's height is fixed by an assumed volume for each oxide, which the added thickness mostly repeats.", "note": "This is one small glass. Its step scatters from glass to glass by 0.6 to 1.2 V, depending on the layer, so only the mean of many is a prediction. A state's shares are as the DFT code divides it among the atoms, and another division would give other shares.", "zero_of_the_shifts": "The blank only adds HfO₂ to HfO₂, which should shift nothing, yet its vacuum step lies 0.21 ± 0.05 V from that of the stack with no layer, for an unknown cause. So the zero of these shifts is unsure by about that much, and those from the blank were mostly more negative than the measured ones.", "threshold_shift_of_all_cells_V": {"mean": -0.295, "standard_error": 0.068, "cells": 122, "mean_from_the_stack_with_no_layer": -0.094}, "r2SCAN": {"vacuum_step_hafnia_less_silica_eV": -0.123, "slab_gap_eV": 0.963, "highest_filled_state_shares": {"O": 0.96, "Si": 0.0, "Hf": 0.04, "U": 0.0}, "lowest_empty_state_shares": {"O": 0.09, "Si": 0.0, "Hf": 0.0, "U": 0.91}, "threshold_shift_V": -0.836, "largest_force_left_eV_per_angstrom": 0.096, "dopants": {"U": {"effective_coordination_number": 3.66, "oxygen_bond_angstrom": 1.975, "share_of_its_oxygens_on_Si": 0.12, "share_of_its_oxygens_on_Hf": 0.65}}, "Si_O_Si_bridges": 42, "oxygens_on_one_Si": 12, "O_O_bonds": 0}, "structure_from_the_learned_potentials": {"cell_angstrom": [10.5, 10.5, 29.0], "elements": "O O O Si O O Si Si O O O O O O Si O O Si Si O O O Si O O Si Si Si Si O O O Si Si O O O O O O O O O Si O Si O O O O O O Si Si Si O Si O Si O Si O O Si O Si Si O O O O O O O Hf O O O Hf O O O Hf O O O O Hf Hf Hf O Hf Hf Hf O Hf Hf O Hf O Hf Hf O O O Hf Hf O O O O O Hf O O O Hf O O O Hf Hf O Hf O Hf Hf O O O O O O O O O Hf O O O O O O O O O O U O O O O O O O O U O U U", "tags": "0010101110110011100001100000111101010111100011001100110001111111000011002121222112111212221121211121112122122111121222122221211111122211222212121111111111111111", "positions_angstrom": [[1.993, 1.491, 9.077], [4.124, 2.274, 7.68], [0.816, 8.369, 10.143], [9.264, 4.665, 6.156], [6.806, 5.678, 13.988], [5.684, 2.677, 5.649], [4.744, 9.956, 9.769], [3.749, 6.431, 11.796], [8.339, 0.851, 10.566], [8.797, 4.752, 7.71], [4.618, 6.726, 13.098], [1.142, 5.734, 9.822], [2.145, 7.383, 8.14], [10.11, 0.345, 8.832], [6.161, 5.349, 10.486], [9.457, 0.126, 12.967], [3.077, 3.659, 9.98], [0.971, 0.713, 8.069], [4.201, 2.12, 6.074], [4.209, 0.537, 5.712], [8.827, 8.846, 6.165], [1.308, 9.901, 12.071], [8.713, 10.26, 9.429], [0.707, 1.694, 6.787], [6.186, 9.282, 6.145], [2.077, 8.446, 6.907], [9.853, 7.606, 6.475], [4.667, 9.713, 6.533], [5.438, 0.873, 12.388], [7.268, 6.548, 10.384], [7.149, 8.064, 12.415], [6.456, 4.505, 9.138], [0.854, 7.152, 9.105], [9.56, 3.907, 11.429], [7.365, 2.613, 7.779], [4.712, 6.093, 10.528], [4.688, 10.034, 8.121], [3.204, 9.666, 10.158], [9.21, 5.211, 12.334], [1.626, 7.516, 16.086], [5.135, 9.939, 13.065], [10.065, 7.369, 8.101], [2.804, 2.816, 5.501], [7.881, 3.848, 8.697], [5.162, 0.74, 10.75], [8.546, 1.152, 12.148], [1.689, 9.894, 7.512], [1.978, 3.761, 7.778], [0.664, 3.705, 11.236], [8.516, 8.849, 10.231], [3.549, 8.567, 6.232], [7.71, 10.076, 8.169], [2.048, 8.955, 11.021], [1.909, 4.572, 10.694], [2.926, 2.761, 8.647], [8.186, 3.61, 5.482], [1.425, 3.113, 6.393], [5.819, 8.802, 10.185], [0.228, 8.187, 18.471], [9.811, 8.666, 19.713], [7.169, 8.114, 10.784], [9.201, 2.618, 12.347], [7.015, 1.294, 12.714], [0.212, 9.6, 13.266], [9.304, 6.249, 5.739], [7.235, 2.443, 6.157], [7.643, 9.903, 6.558], [7.726, 0.898, 5.866], [8.785, 3.696, 10.025], [2.731, 5.184, 11.942], [0.268, 4.088, 5.822], [0.856, 7.983, 5.924], [8.343, 4.803, 23.465], [8.961, 0.496, 17.513], [1.799, 3.05, 23.089], [1.065, 9.816, 14.594], [8.341, 1.304, 23.461], [0.328, 10.052, 21.704], [9.714, 8.301, 21.99], [9.845, 3.362, 17.841], [8.134, 3.509, 14.564], [0.326, 3.053, 21.702], [5.547, 8.246, 13.982], [9.863, 6.963, 17.688], [6.716, 3.261, 18.624], [3.05, 10.058, 21.506], [3.7, 3.073, 17.48], [1.8, 10.051, 23.091], [1.8, 6.55, 23.085], [7.05, 6.551, 23.093], [1.187, 4.841, 16.506], [0.276, 5.177, 18.354], [4.466, 8.303, 21.987], [4.565, 10.046, 19.282], [3.094, 8.303, 23.457], [8.257, 10.048, 19.101], [8.482, 3.096, 19.391], [5.628, 3.296, 15.726], [7.046, 3.051, 23.09], [4.358, 8.108, 19.873], [5.398, 4.32, 17.664], [8.578, 6.824, 13.493], [0.651, 1.302, 23.517], [4.451, 4.743, 19.681], [3.094, 4.801, 23.456], [9.714, 1.301, 21.99], [2.343, 9.534, 16.179], [5.903, 8.305, 23.518], [5.576, 3.05, 21.699], [4.156, 1.399, 19.901], [9.276, 1.332, 19.873], [1.38, 1.833, 18.954], [0.164, 1.42, 17.451], [3.052, 6.553, 21.501], [4.73, 2.106, 13.211], [5.578, 6.553, 21.703], [4.461, 1.301, 21.99], [0.653, 4.804, 23.515], [3.926, 4.909, 14.908], [8.302, 10.052, 21.506], [7.049, 10.052, 23.09], [9.712, 4.802, 21.99], [8.344, 8.301, 23.463], [2.912, 2.908, 19.365], [0.653, 8.299, 23.516], [3.294, 6.44, 19.354], [7.965, 7.094, 16.713], [0.75, 9.461, 17.598], [1.014, 5.469, 14.046], [1.444, 7.185, 18.916], [4.344, 0.573, 15.6], [8.3, 6.552, 21.507], [0.328, 6.551, 21.696], [5.902, 4.801, 23.514], [3.853, 6.04, 17.432], [9.474, 4.808, 19.858], [4.465, 4.801, 21.985], [5.9, 1.301, 23.516], [3.047, 3.047, 21.502], [3.092, 1.303, 23.465], [1.898, 4.735, 19.366], [8.298, 3.055, 21.506], [1.894, 1.06, 16.354], [5.58, 10.052, 21.697], [2.795, 7.709, 11.684], [7.679, 8.499, 17.96], [6.39, 0.067, 19.056], [2.808, 6.216, 15.513], [3.601, 9.651, 17.688], [6.307, 4.334, 11.752], [10.029, 8.124, 13.222], [7.307, 7.99, 14.989], [6.693, 5.739, 17.2], [9.179, 5.972, 15.233], [2.119, 3.077, 14.501], [10.255, 2.417, 15.498], [3.488, 2.15, 15.343], [3.912, 8.219, 15.21], [10.454, 4.136, 14.816], [6.4, 3.787, 13.828]]}, "structure_after_r2SCAN": {"cell_angstrom": [10.5, 10.5, 29.0], "elements": "O O O Si O O Si Si O O O O O O Si O O Si Si O O O Si O O Si Si Si Si O O O Si Si O O O O O O O O O Si O Si O O O O O O Si Si Si O Si O Si O Si O O Si O Si Si O O O O O O O Hf O O O Hf O O O Hf O O O O Hf Hf Hf O Hf Hf Hf O Hf Hf O Hf O Hf Hf O O O Hf Hf O O O O O Hf O O O Hf O O O Hf Hf O Hf O Hf Hf O O O O O O O O O Hf O O O O O O O O O O U O O O O O O O O U O U U", "tags": "0010101110110011100001100000111101010111100011001100110001111111000011002121222112111212221121211121112122122111121222122221211111122211222212121111111111111111", "positions_angstrom": [[1.993, 1.491, 9.077], [4.124, 2.274, 7.68], [0.82, 8.37, 10.139], [9.264, 4.665, 6.156], [6.804, 5.589, 13.908], [5.684, 2.677, 5.649], [4.736, 9.959, 9.762], [3.749, 6.454, 11.752], [8.334, 0.839, 10.567], [8.797, 4.752, 7.71], [4.655, 6.691, 13.041], [1.144, 5.734, 9.813], [2.145, 7.383, 8.14], [10.11, 0.345, 8.832], [6.115, 5.364, 10.429], [9.367, 0.066, 12.977], [3.105, 3.668, 9.968], [0.971, 0.713, 8.069], [4.201, 2.12, 6.074], [4.209, 0.537, 5.712], [8.827, 8.846, 6.165], [1.261, 9.916, 12.061], [8.715, 10.256, 9.426], [0.707, 1.694, 6.787], [6.186, 9.282, 6.145], [2.077, 8.446, 6.907], [9.853, 7.606, 6.475], [4.667, 9.713, 6.533], [5.442, 0.874, 12.338], [7.241, 6.545, 10.34], [7.162, 8.012, 12.386], [6.452, 4.518, 9.095], [0.854, 7.152, 9.105], [9.592, 3.862, 11.387], [7.365, 2.613, 7.779], [4.674, 6.136, 10.448], [4.688, 10.034, 8.121], [3.199, 9.671, 10.173], [9.218, 5.172, 12.261], [1.652, 7.403, 15.931], [5.246, 9.914, 12.988], [10.065, 7.369, 8.101], [2.804, 2.816, 5.501], [7.881, 3.848, 8.697], [5.153, 0.762, 10.711], [8.544, 1.152, 12.143], [1.689, 9.894, 7.512], [1.978, 3.761, 7.778], [0.69, 3.677, 11.172], [8.517, 8.839, 10.217], [3.549, 8.567, 6.232], [7.71, 10.076, 8.169], [2.034, 8.968, 11.031], [1.926, 4.574, 10.671], [2.926, 2.761, 8.647], [8.186, 3.61, 5.482], [1.425, 3.113, 6.393], [5.82, 8.814, 10.185], [0.282, 8.057, 18.335], [9.857, 8.522, 19.572], [7.167, 8.106, 10.757], [9.3, 2.574, 12.342], [6.999, 1.4, 12.657], [0.156, 9.565, 13.242], [9.304, 6.249, 5.739], [7.235, 2.443, 6.157], [7.643, 9.903, 6.558], [7.726, 0.898, 5.866], [8.775, 3.632, 10.015], [2.739, 5.204, 11.915], [0.268, 4.088, 5.822], [0.856, 7.983, 5.924], [8.377, 4.659, 23.323], [9.008, 0.154, 17.346], [1.833, 2.906, 22.947], [0.979, 9.759, 14.587], [8.375, 1.159, 23.319], [0.362, 9.907, 21.562], [9.748, 8.156, 21.848], [9.853, 3.22, 17.744], [8.036, 3.451, 14.46], [0.36, 2.908, 21.56], [5.587, 8.218, 13.933], [9.892, 6.85, 17.546], [6.731, 3.118, 18.489], [3.084, 9.914, 21.364], [3.661, 2.949, 17.342], [1.834, 9.907, 22.95], [1.834, 6.405, 22.943], [7.084, 6.406, 22.951], [1.225, 4.689, 16.375], [0.305, 5.053, 18.251], [4.5, 8.159, 21.846], [4.62, 9.921, 19.16], [3.128, 8.159, 23.316], [8.259, 9.865, 19.001], [8.486, 2.981, 19.282], [5.59, 3.091, 15.633], [7.081, 2.906, 22.948], [4.372, 7.965, 19.705], [5.408, 4.178, 17.578], [8.595, 6.755, 13.438], [0.685, 1.158, 23.376], [4.487, 4.61, 19.514], [3.128, 4.656, 23.314], [9.748, 1.157, 21.848], [2.413, 9.475, 16.038], [5.937, 8.161, 23.376], [5.61, 2.906, 21.558], [4.189, 1.272, 19.753], [9.309, 1.2, 19.642], [1.394, 1.644, 18.884], [0.107, 1.25, 17.425], [3.086, 6.408, 21.36], [4.683, 2.088, 13.153], [5.612, 6.408, 21.561], [4.495, 1.156, 21.848], [0.687, 4.66, 23.373], [3.892, 4.696, 14.762], [8.336, 9.907, 21.365], [7.083, 9.907, 22.948], [9.746, 4.657, 21.848], [8.378, 8.157, 23.321], [2.893, 2.74, 19.274], [0.687, 8.154, 23.374], [3.311, 6.303, 19.239], [7.954, 6.966, 16.67], [0.866, 9.326, 17.504], [1.001, 5.338, 13.949], [1.467, 7.018, 18.778], [3.978, 0.327, 15.178], [8.334, 6.407, 21.365], [0.362, 6.406, 21.554], [5.936, 4.657, 23.373], [3.814, 5.886, 17.252], [9.492, 4.688, 19.72], [4.499, 4.657, 21.844], [5.934, 1.156, 23.374], [3.081, 2.902, 21.361], [3.127, 1.158, 23.324], [1.917, 4.584, 19.247], [8.332, 2.91, 21.364], [1.872, 1.05, 16.282], [5.614, 9.908, 21.555], [2.787, 7.735, 11.722], [7.57, 8.253, 17.993], [6.429, -0.006, 18.909], [2.814, 6.097, 15.374], [3.675, 9.664, 17.533], [6.204, 4.34, 11.689], [10.023, 8.069, 13.142], [7.322, 7.888, 14.951], [6.678, 5.572, 17.03], [9.193, 5.824, 15.132], [1.943, 2.872, 14.29], [10.177, 2.314, 15.446], [3.392, 2.12, 15.305], [3.939, 8.077, 15.139], [10.443, 3.994, 14.725], [6.298, 3.736, 13.761]]}, "run_times": ["melt and quench of 2 cells with the learned potential PET-MAD, 64 runs (160 atoms): 1,976 to 4,891 s each on 4 vCPUs (AMD EPYC, Intel Xeon).", "r²SCAN relaxation, 128 runs (160 atoms): 357 to 4,882 s each on 16 vCPUs (AMD EPYC, Intel Xeon).", "HSE06 single point, 4 runs (160 atoms): 571 to 777 s each on 16 vCPUs (AMD EPYC)."]}